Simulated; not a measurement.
{"formula": "Y3SnS6", "space_group": "Cmc2_1", "property": "relaxed structure and formation energy", "method": {"name": "r²SCAN", "program": "dft", "known_error": "On compounds other than oxides and halides in our tests, it missed measured formation enthalpies by 0.06 eV per atom and volumes by 1.6% on average. Its competing phases and elements may have used any of our builds. Put on one zero, their energies agreed within 0.13 meV per atom in nine of ten, but about one magnetic run in fifty ended in another state."}, "notes": ["A learned potential took the relaxation's first steps, and DFT finished it. No distortion of lower symmetry was looked for, except any that an order of spins or orbitals brings, so the crystal may be unstable against one.", "The values with spin–orbit coupling rest on a further run, with no atom moved. All the others leave it out.", "The hull is built from a list of measured and predicted phases of these elements, in the same method. Most of those were relaxed by a learned potential and then loosely by DFT, which in a few left the potential's cell as it was.", "In our tests the cohesive energies of 22 transition metals missed by 0.4 eV per atom on average, and a compound carries its elements' errors in proportion.", "A label such as Y1 counts that element's sites, in the structure's order.", "The formation energy is relative to hcp Y (ferromagnetic in r²SCAN, unlike the real metal; the moments lower that metal by about 40 meV per Y atom), grey Sn and orthorhombic S₈.", "Our list of phases has no other structure of this formula, so none was compared."], "caution": "Some of these results are doubtful; see the notes after them.", "structure": {"cell": {"a": 10.649, "b": 13.264, "c": 6.684}, "sites": [["Y", "4a", 0, 0.0961, 0], ["Y", "8b", 0.1877, 0.397, 0.0985], ["Sn", "4a", 0, 0.3283, 0.6093], ["S", "4a", 0, 0.2695, 0.2461], ["S", "4a", 0, 0.4903, 0.8656], ["S", "8b", 0.1648, 0.0304, 0.2951], ["S", "8b", 0.1649, 0.2363, 0.8073]], "relaxed_in": "r²SCAN", "before_relaxation": {"source": "a calculated one from the Alexandria database", "space_group": "Cmc2_1", "cell": {"a": 10.68, "b": 13.317, "c": 6.715}, "sites": [["Y", "4a", 0, 0.0959, 0], ["Y", "8b", 0.1876, 0.3975, 0.0995], ["Sn", "4a", 0, 0.3276, 0.6106], ["S", "4a", 0, 0.2699, 0.2438], ["S", "4a", 0, 0.4908, 0.8654], ["S", "8b", 0.1646, 0.0304, 0.296], ["S", "8b", 0.1658, 0.2357, 0.8107]]}}, "values": {"formation_energy_eV_per_atom": -1.861, "energy_above_hull_meV_per_atom": 68, "cohesive_energy_eV_per_atom": 5.2, "band_gap_eV": 0.0, "states_at_fermi_level_per_eV_per_atom": 0.12, "unenhanced_sommerfeld_coefficient_mJ_per_K2_per_mol_of_atoms": 0.28, "density_g_per_cm3": 4.07, "volume_Å3_per_atom": 23.6, "magnetic_order": "none", "formation_energy_with_spin_orbit_eV_per_atom": -1.86, "band_gap_with_spin_orbit_eV": 0.0, "states_at_fermi_level_with_spin_orbit_per_eV_per_atom": 0.12, "dimensions_of_bonding": 3, "is_polar": true, "nearest_neighbours_Å": {"Sn–S": 2.52, "Y–S": 2.71}, "neighbours": {"Y1 and Y2": "7 S at 2.71 to 3.07 Å", "Sn": "5 S at 2.52 to 2.91 Å", "S1 and S4": "1 Sn at 2.52 to 2.55 Å and 3 Y at 2.75 to 2.90 Å", "S2": "2 Sn at 2.75 and 2.91 Å and 4 Y (2 at 2.82 and 2 at 3.07 Å)", "S3": "4 Y at 2.71 to 2.79 Å"}, "shortest_distances_of_other_pairs_Å": {"Y–Sn": 3.94, "Y–Y": 4.0}, "lowest_mixture_of_other_formulas": [{"formula": "Y2S3", "space_group": "Ia-3", "share_of_atoms": 0.75, "formation_energy_eV_per_atom": -2.408, "structure_is_by_analogy": true}, {"formula": "Sn2S3", "space_group": "Pnma", "share_of_atoms": 0.25, "formation_energy_eV_per_atom": -0.491, "structure_is_from": "the Materials Project"}], "energy_above_that_mixture_meV_per_atom": 68}, "notes_on_the_results": {"notes": ["The states at the Fermi level are averaged over about 0.1 eV. Its bands overlap so little that this average may be what gives it most of them, so they and the Sommerfeld coefficient are only rough.", "Through its 7 S, Y1 shares edges with 8 Y and 1 Sn, and corners with 2 Y and 1 Sn. Through its 7 S, Y2 shares a face with 1 Y, edges with 5 Y and 3 Sn, and corners with 5 Y and 1 Sn. Through its 5 S, Sn shares edges with 7 Y, and corners with 3 Y and 2 Sn (Sn–S–Sn 176°).", "The Y₂S₃ in the mixture lies 9 meV per atom below a measured form, which is in space group P2_1/m (COD 4030479).", "No lower state came from starting with parallel spins.", "It has no gap, as the valence and conduction bands overlap, by at least 0.11 eV.", "With spin–orbit coupling it has no gap, as the valence and conduction bands overlap by at least 0.11 eV. Without it there is none, as they overlap by at least 0.11 eV. The two overlaps come from different k-points, so a change in them needn't all be the coupling's.", "Its bands, in r²SCAN, touch or overlap only slightly, and that functional can close a real gap."]}, "run_times": {"relaxation_and_ground_state": ["The learned potential PET-MAD, first guess at the structure, which DFT may not use (20 atoms): 7 s on 4 vCPUs (Intel Xeon).", "r²SCAN single point, 2 runs (20 atoms): 23 s (24 k-points, spin-polarised) and 30 s (64 k-points, light settings) on 4 vCPUs.", "r²SCAN single point, 3 runs (20 atoms): from 9 s (64 k-points, spin-polarised, light settings) to 26 s (192 k-points) on 16 vCPUs, summing to 47 s.", "r²SCAN relaxation (20 atoms, 90 k-points, 7 steps): 29 s on 16 vCPUs (Intel Xeon).", "r²SCAN single point with band energies, 3 runs (20 atoms, 90 k-points): from 12 s (bands at 17 k-points) to 52 s (bands at 104 k-points) on 16 vCPUs (Intel Xeon), summing to 88 s.", "r²SCAN single point with density of states (20 atoms, 54 k-points, 432-point k-mesh for the density of states): 18 s on 16 vCPUs (Intel Xeon).", "r²SCAN+SOC single point with density of states (20 atoms, 54 k-points, 432-point k-mesh for the density of states): 2.0 min on 16 vCPUs (Intel Xeon).", "r²SCAN+SOC single point with band energies (20 atoms, 54 k-points, bands at 11 k-points): 22 s on 16 vCPUs (AMD EPYC).", "Together these used 91 vCPU-minutes."]}}